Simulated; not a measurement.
{"formula": "SiC", "space_group": "P6_3mc", "property": "point defect", "of": {"defect": "P on C's site", "site": ["C", "2b", "1/3", "2/3", 0.7083]}, "method": {"name": "r²SCAN supercell at one k-point, searched from several starting structures in PBEsol, corrected for its size, and set against HSE06's band edges, with the energies of the states that are stable or nearly so from a larger supercell of 228 atoms", "program": "VASP 6.6.1, with our DFT code for the band edges and the permittivity, and pydefect 0.10.1 for the correction", "known_error": "Twenty donors' levels were 0.15 eV from measured ones on average, but the seven deeper than 0.1 eV were 0.4 off and the worst 1.4; formation energies were 0.5 eV off for Schottky and Frenkel pairs, nearly all in halides, and a like calculation of neutral oxygen vacancies was 0.8 eV off; those tests had no larger supercell."}, "notes": ["A DX centre isn't ruled out, since the search has missed that deep state of charge −1 in other such donors. Only the nearest neighbours are listed, so longer bonds may be left out. An element's sites are numbered in the order in which the structure lists them. HSE06 often makes so wide a gap too narrow, by a few tenths of an eV or, in the widest, by over 2 eV, so levels may lie further from one edge or both than is given, and one just inside the true gap may be missed. The edges' error also passes into the formation energies of charged states, and of those with a shallow or localised carrier.", "The remaining notes are on the crystal's structure and ground state.", "The gap in r²SCAN is typically 20 to 30% too narrow, by our tests."], "caution": "Some of these results are doubtful; see the notes after them.", "structure": {"cell": {"a": 3.078, "c": 15.106}, "sites": [["Si", "2a", 0, 0, 0], ["Si", "2b", "1/3", "2/3", 0.1668], ["Si", "2b", "1/3", "2/3", 0.8333], ["C", "2a", 0, 0, 0.3746], ["C", "2b", "1/3", "2/3", 0.0418], ["C", "2b", "1/3", "2/3", 0.7083]], "relaxed_in": "r²SCAN", "starting_structure": "a measured one from the Crystallography Open Database"}, "values": {"host_band_gap_eV": 2.92, "stable_charges": [1, 0], "further_charges_may_be_stable": true, "transition_levels": [{"charges": "+1/0", "above_valence_band_eV": 2.83, "below_conduction_band_eV": 0.08, "kind": "shallow donor"}], "formation_energy_with_fermi_level_at_valence_band_top_eV": {"+1": -0.06, "0": 2.77}, "formation_energy_with_fermi_level_in_mid_gap_eV": 1.39, "growth_for_these_energies": {"favours_the_defect": "most", "chemical_potentials_from_elements_at_0_K_eV": {"P": -0.11, "C": -0.35}, "in_equilibrium_with": ["solid SiP from the Materials Project"]}}, "measured": ["Measured on SiC (6H, P63mc): defect level below the conduction band 0.085 eV (for P, donor).", "Measured on SiC (6H, P63mc): defect level below the conduction band 0.135 eV (for P, donor, deeper of two levels).", "Measured on SiC (6H, P63mc): defect level below the conduction band 130 meV (for P, donor, cubic site).", "Measured on SiC (6H, P63mc): defect level below the conduction band 110 meV (for P, donor, quasicubic (k1, k2) sites unresolved, P-implanted and annealed layer, electrical measurements).", "Measured on SiC (6H, P63mc): defect level below the conduction band 80 meV (for P, donor, hexagonal site).", "Measured on SiC (6H, P63mc): defect level below the conduction band 0.135 eV (for P, donor)."], "ground_state": {"method": "r²SCAN", "program": "our DFT code", "energy_above_hull_meV_per_atom": 0, "magnetic_order": "none"}, "notes_on_the_results": {"notes": ["Charges from +1 to −1 were calculated, in a supercell of 108 atoms whose images lie 9.2 Å apart. There, at one mean-value k-point, away from Γ, VASP relaxed 26 defect structures with PBEsol, and then, with r²SCAN, the best at each charge that the defect held. A relaxation stops, often at its first step in the second functional, once it is predicted to gain under 4 meV more in the first or 8 meV in the second, and that gain is counted. One that runs out of steps may have up to 50 meV left. The size correction (after Kumagai and Oba) uses a static permittivity of 9.8 to 10.2 by axis. Each of three sites of C had its own search through the charges. The numbers here are for the site C3, on which the defect costs least in r²SCAN, to within 0.05 eV, at a charge of +1.", "Aligned by the mean electrostatic potential, HSE06's valence-band top lies 0.49 eV below r²SCAN's, and its conduction-band bottom 0.03 eV above r²SCAN's, whose gap is 2.40 eV with the supercell's settings. Unless it is said below, a deep level stays put while those edges move, so its depth changes by that edge's shift.", "With r²SCAN, VASP also relaxed the states that are stable or nearly so in a larger supercell, of 228 atoms whose images lie 13.4 Å apart, and corrected them likewise. That changed their energies by −0.13 eV at +1 and −0.20 eV at 0. The results include those changes, while the structures and any other state's energy are the first cell's. Counting from the valence-band top, the first cell alone gave (+1/0) shallow, about 0.081 eV from the conduction-band bottom by a hydrogen-like model. A still larger cell might move the formation energy by up to as much again, either way.", "The level (+1/0) is shallow: no deeper state of its electron was found by a search that began in PBEsol, and a hydrogen-like model with a calculated band mass of 0.58 free-electron masses binds it by roughly 0.081 eV.", "At a charge of +1, it has 4 Si at 2.14 Å, where C had 4 Si at 1.89 Å.", "The levels on the other sites are only for information, and are from r²SCAN's energies in the first supercell, counted from HSE06's valence-band top. On C1 it costs 0.04 eV more in mid-gap, and has (+1/0) shallow, about 0.081 eV from the conduction-band bottom by a hydrogen-like model. On C2 it costs 0.08 eV more in mid-gap, and has (+1/0) shallow, about 0.081 eV from the conduction-band bottom by a hydrogen-like model.", "With the Fermi level at the valence-band top, the formation energy is 6.32 eV at a charge of −1. By these runs that charge is never stable, and in a larger cell the defect may not keep it.", "With the Fermi level less than 0.06 eV above the valence-band top its energy is below zero, so it would form until it had pushed the Fermi level back.", "The remaining notes are on the crystal's structure and ground state.", "One structure of this formula that might lie lower, SiC (a second form in space group R3m, with 98 atoms in its primitive cell), went uncalculated, so the energy above the hull may be too low."]}, "run_times": {"this_property": ["Our DFT code, r²SCAN single point (12 atoms, 128 k-points): 3 s on 4 vCPUs (AMD EPYC).", "Our DFT code, HSE06 single point (12 atoms, 128 k-points): 12 s on 16 vCPUs (AMD EPYC).", "Our DFT code, r²SCAN single point with band energies (12 atoms, 200 k-points, bands at 4 k-points): 6 s on 4 vCPUs (AMD EPYC).", "Our DFT code, r²SCAN DFPT Γ-point phonons, permittivity and Born charges with their ground state (12 atoms, 128 k-points, 128-point k-mesh for the density and further k-points of its own for the field's response): 23 s on 16 vCPUs (AMD EPYC).", "pydefect, finite-size charge corrections, 26 runs: 1 to 5 s each on 4 vCPUs (AMD EPYC), summing to 94 s.", "Its runs, timed or not, include those on the perfect crystal, and any on an element, but not those behind its hull of competing phases."]}}